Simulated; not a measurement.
{"formula": "ZnCo2O4", "space_group": "Fd-3m", "property": "the optical frequencies, with the atoms that move in each", "method": {"name": "lattice dynamics at Γ, starting from the crystal as relaxed in vdW-DF-cx", "program": "VASP 6.6.1", "run_in": "vdW-DF-cx", "as_run": ["VASP calculated the vibrations at Γ from displacements in vdW-DF-cx, for the relaxed crystal."], "in_general": "The harmonic frequencies at the zone centre of the primitive cell are calculated in the ground state's own method and magnetic order, for a metal or an insulator. They leave out the longitudinal shift, anharmonicity and the rest of the zone, so they can't show that a crystal is stable. Against 15 or more crystals' measurements, r²SCAN's and HSE06's highest frequency was typically 2 or 3% off, more if soft. Our DFT code gives the force constants, or VASP the forces on displaced atoms, from which our own scripts take them. The scripts impose the crystal's symmetry and the acoustic sum rule, and find the modes."}, "notes": ["VASP calculated the vibrations at Γ from displacements in vdW-DF-cx, for the relaxed crystal."], "structure": {"origin_choice": 2, "cell": {"a": 8.063}, "sites": [["Zn", "8a", 0.125, 0.125, 0.125], ["Co", "16d", 0.5, 0.5, 0.5], ["O", "32e", 0.2645, 0.2645, 0.2645]], "relaxed_in": "vdW-DF-cx", "starting_structure": "a calculated one from the Materials Project"}, "values": {"lowest_optical_vibration_at_Γ_in_cm⁻¹": 176, "highest_vibration_at_Γ_without_the_longitudinal_shift_in_cm⁻¹": 695}, "notes_on_the_results": {"notes": ["Optical vibrations at Γ in cm⁻¹, each with the element that has the largest share of its kinetic energy: 176 (×3, 94% Zn), 196 (×3, 64% Zn), 235 (×3, 75% Co), 367 (×2, 95% Co), 383 (×3, 84% Co), 445 (×3, 100% O), 471 (×2, 100% O), 473 (100% Co), 513 (×3, 97% O), 517 (×3, 75% O), 520 (×2, 95% O), 578 (×3, 68% O), 607 (×3, 98% O), 639 (×3, 87% O), 676 (100% O), 695 (100% O). In a polar crystal these are the transverse frequencies.", "Each element's frequency in cm⁻¹, if one of its atoms moved in every primitive cell, all in step, with the other atoms held, as a root mean square over sites and directions: Zn 210, Co 375 and O 532. The root mean square of all the frequencies at Γ, with the three acoustic ones as zero, is 457 cm⁻¹."]}, "run_times": {"this_calculation": ["VASP, vdW-DF-cx forces in one displaced cell for Γ phonons, 4 runs (14 atoms, 7×7×7 k-mesh): 6.2 to 9.3 min each on 16 vCPUs, summing to 28 min."]}}